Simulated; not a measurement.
{"film": "amorphous InGaZnO₄ (cooled at 270 K/ps)", "defect": "one added H", "method": "Plane-wave PAW DFT in VASP 6.6.1, with the potentials In_d, Ga_d_GW, Zn, O and H, at 450 eV, in a periodic amorphous cell of about 72 metal atoms, made self-consistent at the one k-point (¼, ¼, ¼). Each run begins with a rough one in PBEsol, which in a charged cell gives a BRMIX warning, as it starts from neutral atoms. Every run is a single point at a structure that r²SCAN relaxed in our DFT code, in a cell that a learned potential had quenched. A defect's structure is a minimum from a search about one site. It needn't be the lowest there, nor its charge the stable one. The cell has one defect for about 100 O, and a uniform background cancels any charge. Its O are matched to the perfect film's by the least movement, which also names any vacant site, and a distance from the defect is from the nearest of that site and its H. r²SCAN and LAK are meta-GGAs, and HSE06 is a screened hybrid. A quadrupole coupling, as NMR sees it, is C_Q = eQV_zz/h, where V_zz is the largest principal value in size of the electric field gradient at the nucleus, with the atoms at rest and no spin. η is that tensor's asymmetry, from 0 to 1, and near 1 the sign of C_Q means little. Q is 2.85783 for ²H, −25.58 for ¹⁷O, 772 for ¹¹⁵In, 107 for ⁷¹Ga and 122 for ⁶⁷Zn, in mb (Pyykkö, Mol. Phys. 116, 1328, 2018), the last good to 8%. The cores are frozen, so their polarisation is left out. The atoms described are any H, any hydroxyl's O, the nearest metal to any H on metal and, where electrons are trapped, the nearby metal or pair of metals whose spheres gain most s electrons in r²SCAN. Beside an H, those must also match the metals that hold the electrons in our DFT code. If that leaves no O or no metal, the most changed one is added, which is that within 4 Å whose 1s level the defect moves most, up or down. In, Ga and Zn count as bonded to O within 2.65, 2.35 and 2.5 Å, and to H within 2.45, 2.2 and 2.25, and H to O within 1.3.", "film's_making": "The film is modelled by 8 cubic, periodic and stoichiometric cells of 168 atoms, with no surface and no hydrogen of their own. A learned potential cooled each from a melt, at 270 K/ps from 1,900 to 700 K, at no pressure. r²SCAN relaxed the cells to zero pressure, though a cube keeps a shear stress of about 1 GPa, and aged them: it put a vacancy (neutral, and +2) or a proton at each O, or a hydride beside each metal atom, relaxed, undid that and relaxed again, and kept any form that was over 0.04 eV lower with no O–O or metal–metal bond. A wider search can still find lower ones. A sputtered or ALD film isn't made so, and its structure may differ.", "known_errors": "Against PySCF's r²SCAN with all electrons in 11 small molecules, the gradients at In, Ga and Zn were on average 10 to 12% too small with the usual potentials, and 2 to 4% with semicore ones, which free the next s and p shells. With either they were about 4% too small at O, and 3% too large at H. In four cells of amorphous InGaZnO₄, semicore potentials raised In's by 10%, Ga's by 9% and Zn's by 4%. No value here is corrected for that. In five defects' cells with the usual potentials, a cutoff of 600 eV or four k-points moved an element's in r²SCAN by under 1% on average. No larger cell was tried, and no second code has repeated a film.", "lab_check": "Against seven measured couplings of Zn, Ga and O in crystalline oxides and hydroxides, r²SCAN's median miss was 20%, which misses our bar of 15%, LAK's 20% and HSE06's 18%. r²SCAN's were 20 to 26% too small at three Ga, 43% at the one Zn, and up to 17% too large at three O. With semicore potentials, which we tried afterwards, its median miss was 18%. We found none at In or H, or in a film.", "series": "Quadrupole couplings: added H atoms in amorphous InGaZnO₄ (cooled at 270 K/ps)", "cell": {"name": "cell 6, site 118", "atoms_with_no_defect": "In24 Ga24 Zn24 O96", "side_Å": 12.91, "film's_density_g/cm³": 5.75}, "charge": "+1", "hydrogen_is": "a hydroxyl", "atoms_within_4_Å_of_the_defect_or_described_below,_by_their_numbers_in_this_cell,_xyz_in_Å": "H 168: 0.00 0.00 0.00; O 82: 0.42 -0.85 -0.19; Zn 70: 0.80 -2.04 1.42; Zn 66: -0.75 -2.19 -1.24; O 118: -2.12 0.17 1.55; Zn 61: -0.88 1.52 -2.09; O 114: 0.22 0.23 -2.83; In 10: 1.70 -1.06 -2.13; O 147: -1.78 2.32 -0.58; Ga 27: -1.02 -0.14 2.97; O 90: 0.62 -0.95 3.00; O 138: 2.08 2.39 0.81; O 112: -2.54 -1.75 -1.48; O 79: -0.10 -3.44 0.17; Ga 40: 3.24 1.16 -0.01; In 17: -1.92 2.39 1.59; O 120: 3.20 -0.07 1.32; O 127: -0.46 1.66 3.01; O 84: 3.13 0.39 -1.65; In 19: -3.43 -1.15 0.48; In 1: 1.65 1.83 2.77; O 75: 2.68 -2.49 -0.97; O 128: 0.41 -2.73 -2.75; O 91: -2.84 0.85 -2.68", "nuclei": [{"nucleus": "²H of atom 168", "is": "a hydroxyl's H", "neighbours_(and_how_many_O_each_metal_has)": "nearest O at 0.965 and 2.63 Å; its O has Zn at 2.03 Å (4 O), Zn at 2.07 Å (4 O), In at 2.33 Å (6 O)", "C_Q_MHz": {"r²SCAN": 0.306, "LAK": 0.307, "HSE06": 0.308}, "η": {"r²SCAN": 0.04, "LAK": 0.04, "HSE06": 0.04}}, {"nucleus": "¹⁷O of atom 82", "is": "a hydroxyl's O", "neighbours_(and_how_many_O_each_metal_has)": "Zn at 2.03 Å (4 O), Zn at 2.07 Å (4 O), In at 2.33 Å (6 O); H at 0.965 Å", "from_the_defect_Å": 0.97, "in_the_perfect_film": "Zn at 1.93 Å (4 O), Zn at 1.94 Å (3 O), Zn at 1.98 Å (4 O), In at 2.34 Å (6 O)", "moved_from_there_Å": 0.05, "in_the_perfect_film_in_r²SCAN": {"C_Q_MHz": 2.7, "η": 0.36}, "C_Q_MHz": {"r²SCAN": -6.98, "LAK": -7.21, "HSE06": -7.03}, "η": {"r²SCAN": 0.38, "LAK": 0.34, "HSE06": 0.39}}, {"nucleus": "⁶⁷Zn of atom 61", "is": "the most changed metal within 4 Å", "neighbours": "O at 1.85, 1.93, 2.06 and 2.16 Å; nearest metal In at 2.98 Å", "from_the_defect_Å": 2.73, "in_the_perfect_film": "O at 1.88, 1.92 and 1.94 Å; nearest metal Zn at 2.99 Å", "moved_from_there_Å": 1.58, "in_the_perfect_film_in_r²SCAN": {"C_Q_MHz": 48.5, "η": 0.54}, "C_Q_MHz": {"r²SCAN": -33.0, "LAK": -33.3, "HSE06": -34.7}, "η": {"r²SCAN": 0.7, "LAK": 0.71, "HSE06": 0.67}}], "other_atoms_within_4_Å": {"columns": "the atom (and its neighbours), its distance from the defect in Å, C_Q in MHz in the perfect film in r²SCAN, the same here in r²SCAN, LAK and HSE06, and η here in r²SCAN", "rows": ["Zn 70 (4 O) 2.61 24.9 35.2 35.9 35.4 0.12", "Zn 66 (4 O) 2.62 -14.8 -21.2 -21.6 -22.1 0.94", "O 118 (In2Ga) 2.64 -4.88 5.03 4.61 5.29 0.80", "O 114 (In2Zn) 2.85 3.11 4.50 4.11 4.74 0.45", "In 10 (6 O) 2.92 263 310 308 325 0.42", "O 147 (In3Zn) 2.98 2.39 -2.90 -2.71 -3.03 0.79", "Ga 27 (4 O) 3.14 -24.5 -23.8 -23.8 -25.1 0.25", "O 90 (InGaZn, was In2GaZn) 3.21 2.10 2.85 2.75 2.93 0.82", "O 138 (In2Ga) 3.27 4.37 4.09 3.71 4.34 0.86", "O 112 (InGaZn2) 3.42 -3.21 -3.35 -3.22 -3.49 0.88", "O 79 (In2Zn2, was In3Zn) 3.44 4.07 -1.82 -1.73 -1.95 0.70", "Ga 40 (4 O) 3.44 31.4 30.1 30.0 31.1 0.38", "In 17 (5 O) 3.46 -283 239 233 252 0.86", "O 120 (In2Ga, was In2GaZn) 3.46 2.99 3.05 2.83 3.18 0.72", "O 127 (In2Ga, was In3Ga) 3.46 2.21 3.49 3.30 3.64 0.56", "O 84 (InGa2) 3.56 5.27 5.38 4.96 5.63 0.67", "In 19 (6 O) 3.65 275 231 229 242 0.54", "In 1 (4 O, was 6 O) 3.71 154 245 240 260 0.60", "O 75 (In3Zn) 3.78 -1.91 -1.81 -1.61 -1.99 0.82", "O 128 (In3Zn) 3.90 -3.19 -3.11 -2.98 -3.25 0.23", "O 91 (In2GaZn, was In2Ga) 4.00 6.02 2.98 2.81 3.15 0.87"]}, "run_times": ["r²SCAN ground state, with core levels and field gradients, in VASP, 2 runs (168 to 169 atoms): 594 to 670 s each on 16 vCPUs (Intel Xeon).", "LAK ground state, with core levels and field gradients, in VASP (169 atoms): 710 s on 16 vCPUs (Intel Xeon).", "HSE06 ground state, with core levels and field gradients, in VASP (169 atoms): 3,522 s on 16 vCPUs (AMD EPYC)."]}